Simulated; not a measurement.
{"series": "Capture at the (0/-1) level of Cu_Zn in wurtzite ZnO, alone and with a neighbouring defect", "what_changes": "the neighbour", "about": "These values are gathered from the members' own records, and the series may have further members that aren't given here. A pair of members is compared in the methods that have both. The methods disagree on it if two put it in opposite orders, each by more than any stated margin, and it's otherwise too close to tell if one is within that margin. Signs are counted likewise. A percentage is null where the mean size is within the margin. Agreement between methods doesn't show that they're right.", "quantities": [{"quantity": "the level above the valence band, in eV", "methods_and_checks": ["DFT, in supercells of 120 to 224 sites, with the screened hybrid HSE06, r²SCAN with 1/ε∞ of exact exchange (DD-r²SCAN), the middle-range hybrid HISS and plain r²SCAN. Each has its own band edges and its own curves, along the line between the two charges' minima. A small v is a vacancy. HSE06's levels passed their lab check, missing 55 measured ones, mostly in Si, Ge and GaN, by 0.13 eV on average (10% of the gap), while HISS's and r²SCAN's failed it. HSE06's differences within a host missed by 0.14 eV, nearly their own mean size, its only three in oxides were about 0.4 eV too shallow, and no gate oxide or silicon nitride was checked."], "members": [{"member": "Cu_Zn–v_O", "note": "0 is never the stable charge. Its own record has further notes.", "HSE06": 1.83, "DD-r²SCAN": 2.44, "HISS": 2.38}, {"member": "Cu_Zn–v_Zn", "note": "Its own record has further notes.", "HSE06": 0.77, "DD-r²SCAN": 1.27, "r²SCAN": 0.23}, {"member": "Cu_Zn–Li_Zn", "HSE06": 0.69, "DD-r²SCAN": 1.09, "HISS": 0.81, "r²SCAN": 0.44}, {"member": "Cu_Zn–N_O", "HSE06": 1.52, "DD-r²SCAN": 2.0, "HISS": 2.01, "r²SCAN": 1.02}, {"member": "Cu_Zn–Na_Zn", "HSE06": 0.69, "DD-r²SCAN": 1.09, "HISS": 0.81, "r²SCAN": 0.43}], "agreement": {"margin": 0.03, "all methods": {"on_each_member's_sign": {"agree": 5, "disagree": 0}, "on_each_pair's_order": {"agree": 7, "disagree": 2, "too_close_to_tell": 1}}, "DD-r²SCAN against HSE06": {"on_each_member's_sign": {"agree": 5, "disagree": 0}, "on_each_pair's_order": {"agree": 9, "disagree": 0, "too_close_to_tell": 1}, "mean_difference": 0.478, "mean_absolute_difference_as_percent_of_the_mean_size": 43.5, "mean_absolute_difference_in_changes_between_members_as_percent_of_their_mean_size": 16.7}, "HISS against HSE06": {"on_each_member's_sign": {"agree": 4, "disagree": 0}, "on_each_pair's_order": {"agree": 5, "disagree": 0, "too_close_to_tell": 1}, "mean_difference": 0.32, "mean_absolute_difference_as_percent_of_the_mean_size": 27.1, "mean_absolute_difference_in_changes_between_members_as_percent_of_their_mean_size": 39.1}, "r²SCAN against HSE06": {"on_each_member's_sign": {"agree": 4, "disagree": 0}, "on_each_pair's_order": {"agree": 3, "disagree": 2, "too_close_to_tell": 1}, "mean_difference": -0.387, "mean_absolute_difference_as_percent_of_the_mean_size": 42.2, "mean_absolute_difference_in_changes_between_members_as_percent_of_their_mean_size": 43.2}}}, {"quantity": "the mean of the two charges' relaxation energies, in eV", "methods_and_checks": ["DFT, in supercells of 120 to 224 sites, with the screened hybrid HSE06, r²SCAN with 1/ε∞ of exact exchange (DD-r²SCAN), the middle-range hybrid HISS and plain r²SCAN. Each has its own band edges and its own curves, along the line between the two charges' minima. A small v is a vacancy. These missed their lab check: 20 in HSE06, mostly in GaN, were too large by 0.17 eV on average (53% of their mean), as an offset and not a factor, though changes within a host were good to 28%."], "members": [{"member": "Cu_Zn–v_O", "note": "0 is never the stable charge. Its own record has further notes.", "HSE06": 1.0, "DD-r²SCAN": 1.11, "HISS": 1.13}, {"member": "Cu_Zn–v_Zn", "note": "Its own record has further notes.", "HSE06": 0.72, "DD-r²SCAN": 0.88, "r²SCAN": 0.25}, {"member": "Cu_Zn–Li_Zn", "note": "HSE06's and r²SCAN's rest on an extended curve.", "HSE06": 0.71, "HISS": 0.85, "r²SCAN": 0.42}, {"member": "Cu_Zn–N_O", "HSE06": 0.66, "DD-r²SCAN": 0.75}, {"member": "Cu_Zn–Na_Zn", "note": "HSE06's and r²SCAN's rest on an extended curve.", "HSE06": 0.68, "DD-r²SCAN": 0.76, "HISS": 0.81, "r²SCAN": 0.4}]}, {"quantity": "the classical barrier to capturing an electron, in eV, where the level is in the gap and the curves give one under 2.5", "methods_and_checks": ["DFT, in supercells of 120 to 224 sites, with the screened hybrid HSE06, r²SCAN with 1/ε∞ of exact exchange (DD-r²SCAN), the middle-range hybrid HISS and plain r²SCAN. Each has its own band edges and its own curves, along the line between the two charges' minima. A small v is a vacancy. These missed their lab check: half of 16 in HSE06 were 0.12 to 2.3 eV where the measured activation energy is under 0.09, so a high one doesn't show that the real capture is slow."], "members": [{"member": "Cu_Zn–v_O", "note": "0 is never the stable charge. Its own record has further notes.", "HSE06": 0.03, "DD-r²SCAN": 0.01, "HISS": 0.0}, {"member": "Cu_Zn–v_Zn", "note": "Its own record has further notes. HSE06's and DD-r²SCAN's rest on an extended curve."}, {"member": "Cu_Zn–Li_Zn", "note": "HISS's rests on an extended curve.", "r²SCAN": 0.06}, {"member": "Cu_Zn–N_O", "HSE06": 0.04, "DD-r²SCAN": 0.09, "HISS": 0.06, "r²SCAN": 0.03}, {"member": "Cu_Zn–Na_Zn", "note": "HISS's rests on an extended curve.", "r²SCAN": 0.07}]}, {"quantity": "the classical barrier to capturing a hole, in eV, where the level is in the gap and the curves give one under 2.5", "methods_and_checks": ["DFT, in supercells of 120 to 224 sites, with the screened hybrid HSE06, r²SCAN with 1/ε∞ of exact exchange (DD-r²SCAN), the middle-range hybrid HISS and plain r²SCAN. Each has its own band edges and its own curves, along the line between the two charges' minima. A small v is a vacancy. These missed their lab check: half of 16 in HSE06 were 0.12 to 2.3 eV where the measured activation energy is under 0.09, so a high one doesn't show that the real capture is slow."], "members": [{"member": "Cu_Zn–v_O", "note": "0 is never the stable charge. Its own record has further notes. HSE06's, DD-r²SCAN's and HISS's rest on an extended curve."}, {"member": "Cu_Zn–v_Zn", "note": "Its own record has further notes. HSE06's and DD-r²SCAN's rest on an extended curve.", "HSE06": 0.01, "DD-r²SCAN": 0.08, "r²SCAN": 0.0}, {"member": "Cu_Zn–Li_Zn", "note": "HSE06's, DD-r²SCAN's and r²SCAN's rest on an extended curve.", "HSE06": 0.0, "DD-r²SCAN": 0.05, "HISS": 0.0, "r²SCAN": 0.0}, {"member": "Cu_Zn–N_O", "note": "HSE06's, DD-r²SCAN's, HISS's and r²SCAN's rest on an extended curve."}, {"member": "Cu_Zn–Na_Zn", "note": "HSE06's, DD-r²SCAN's, HISS's and r²SCAN's rest on an extended curve.", "HSE06": 0.0, "DD-r²SCAN": 0.07, "HISS": 0.0, "r²SCAN": 0.0}]}]}